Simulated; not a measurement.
{"formula": "Cs4PtH6", "space_group": "Im-3m", "property": "Bader charges", "method": {"name": "r²SCAN+rVV10, with Bader's analysis of an all-electron density by linearised augmented plane waves (LAPW), on the structure that was relaxed by PAW", "program": "The DFT code, after a first analysis in the DFT code", "known_error": "LAPW is used since a first analysis by PAW showed a very flat density between the atoms. There a small change of the density can create, remove or multiply the electrons outside the atoms, and the DFT code warns that even a small error or strain can change an atom's charge by over 1 e. We give no figure for LAPW's own error, and these values are for one functional, one volume and one k-mesh, and for its default basis. A larger basis can still change or remove a faint maximum."}, "notes": ["A Bader charge is not an oxidation state: in a salt it's usually smaller, and in an alloy it also counts how the atoms share the space.", "Our own script averages the atoms' charges, and gives any maximum of the density on a bond between two like atoms of a non-metal or metalloid to those atoms.", "Electrons between the atoms, as in an electride, count as an atom's unless the density has a maximum there.", "The values leave out spin–orbit coupling.", "The remaining notes are on the crystal's structure and ground state.", "r²SCAN+rVV10 can give a metal moments that are too large, or that the real one lacks, and can choose the wrong order."], "values": {"mean_charges_e": {"Cs": 0.58, "Pt": 0.07, "H": -0.34}, "mean_basin_volumes_Å3": {"Cs": 55.8, "Pt": 20.8, "H": 12.5}, "electrons_outside_the_atoms_per_formula_unit": 0.34}, "structure": {"cell": {"a": 8.827}, "sites": [["Cs", "8c", 0.25, 0.25, 0.25], ["Pt", "2a", 0, 0, 0], ["H", "12e", 0.1871, 0, 0]], "relaxed_in": "r²SCAN+rVV10", "starting_structure": "a calculated one, made by putting other elements into a structure from the Materials Project or the Crystallography Open Database and relaxing it with the learned potential PET-OMat"}, "ground_state": {"method": "r²SCAN+rVV10", "program": "dft", "energy_above_hull_meV_per_atom": 73, "magnetic_order": "ferromagnetic"}, "notes_on_the_results": {"notes": ["The density has maxima away from the nuclei, whose 0.34 electrons per formula unit belong to no atom.", "Those maxima are faint: on the way to a nearby nucleus the density falls by at most 0.3%. The charges of a formula unit's atoms add up to the electrons outside the atoms, and so depend on them too.", "Without the faint maxima, H's mean volume would be about 33% larger, by a rough estimate that shares each maximum equally among its nearest atoms.", "No other run in this record confirms LAPW's figures.", "The LAPW run was spin-polarised, and its cell of 11 atoms ended with an absolute magnetisation of 1.53 μB, for the first analysis's 1.53. Its warning lost_moment compares with the moments that it began with.", "The basins leave out 7% of the cell, where the density is under 0.001 electrons per bohr³ or belongs to no atom."]}, "run_times": {"this_property": ["r²SCAN+rVV10 single point with Bader charges (11 atoms, 7×7×7 k-mesh, spin-polarised): 27 s on 16 vCPUs (Intel Xeon).", "r²SCAN+rVV10 all-electron LAPW single point with Bader charges (11 atoms, 7×7×7 k-mesh, spin-polarised): 15 min on 4 vCPUs (Intel Xeon).", "Together these used 66 vCPU-minutes."]}}